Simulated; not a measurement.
{"formula": "HfCuSiAs", "space_group": "P4/nmm", "property": "Seebeck coefficient against doping and temperature", "of": {"carriers": "holes"}, "method": {"name": "Boltzmann equation at a constant relaxation time, on HSE06's bands with spin–orbit coupling, as our own script fitted them to its levels and r²SCAN's", "program": "The DFT code and BoltzTraP2 26.3.1", "known_error": "In our tests on five undoped semimetals at 300 K, it had the wrong sign in two, and missed the measured coefficients by 8 to 79 μV/K, while it gave another, Fe₂VAl, a false gap of about 1 eV. In later tests with the DFT code on ScAs and WSi₂, whose bands overlap by over 1 eV, it had the right signs, and missed their small coefficients by up to 7 μV/K. Our only test on a doped crystal whose bands overlap by over 0.1 eV in r²SCAN was Cu₃SbSe₄, which is really a semiconductor, and there it missed measured coefficients by up to 370 μV/K."}, "notes": ["Each mass is that of one parabolic band with as many holes and the same conductivity or Seebeck coefficient. Those are of the holes alone, and count the undoped crystal's own among them.", "The values without an axis are for grains of all orientations side by side.", "While one sign of carrier conducts, the coefficient depends on how the relaxation time changes with energy, and not on its length. The second set of values has scattering in proportion to the density of states, which in doped crystals missed measurements by more, nearly always falling short, and sometimes had the wrong sign. Among undoped semimetals it had the measured sign in CoSi, NbP, NbAs, TaAs and ScAs, but on r²SCAN's bands not in Fe₂VAl.", "Doping only moves the Fermi level in the static crystal's bands, which is crude at 10²¹ per cm³. Phonon drag and polarons are left out, and whether the crystal can be so doped or so heated isn't calculated."], "caution": "Some of these results are doubtful; see the notes after them.", "structure": {"origin_choice": 2, "cell": {"a": 3.622, "c": 9.675}, "sites": [["Hf", "2c", 0.25, 0.25, 0.2813], ["Cu", "2a", 0.75, 0.25, 0], ["Si", "2b", 0.75, 0.25, 0.5], ["As", "2c", 0.25, 0.25, 0.8211]], "relaxed_in": "r²SCAN", "starting_structure": "a calculated one from the Materials Project"}, "values": {"seebeck_coefficient_microvolt_per_K": null}, "ground_state": {"method": "r²SCAN", "program": "dft", "energy_above_hull_meV_per_atom": 12, "magnetic_order": "none"}, "notes_on_the_results": {"notes": ["The interpolation misses further points by about 15 meV, which is more than our check allows. So the figures are only a guide, and aren't counted as this crystal's values.", "The bands are r²SCAN's, corrected by a fit to HSE06's own levels at 40 k-points. Near the edges the fit misses a point that is left out of it by about 5 meV, on average.", "The bands have an overlap of 0.74 eV, against an overlap of 0.68 eV in r²SCAN with spin–orbit coupling. A narrow gap or an overlap can change much with the method, and these results with it.", "Within 0.3 eV of their top, the valence bands have maxima at a point near k = (0.17, 0.17, 0.5) (4 valleys). Here k is in the reciprocal axes of the conventional cell. Valleys with a barrier of under 15 meV between them count as one.", "BoltzTraP2 interpolated the bands from 707 k-points that symmetry leaves distinct, and misses further points in and around the overlap by about 15 meV.", "If the real crystal has a gap, even HSE06 may leave it too narrow or closed, since the structure was relaxed without one, which can move the bonds that set it.", "The undoped crystal's own electrons and holes change the coefficient by 10 μV/K or more up to 10²¹ per cm³ at 300 K, up to 10²¹ at 600 K and up to 10²¹ at 900 K, and the second set's often at heavier doping and lower temperature too. Those values, of which some even have their sign reversed, hang on the overlap, and on giving electrons and holes the same relaxation time.", "The undoped values hang on the overlap, and the coefficient above all on the assumption that electrons and holes have the same relaxation time. At 300, 600 and 900 K the two sets disagree even in its sign, so the bands alone don't settle it.", "No doping that was calculated gives the coefficient the carriers' own sign, so they have no power factor."]}, "run_times": {"this_property": ["r²SCAN+SOC single point with band energies, 13 runs (8 atoms, 384 k-points): from 14 s (bands at 6 k-points) to 61 s (bands at 87 k-points) on 16 vCPUs, summing to 5.9 min.", "Gaussian-process model of a hybrid's correction to the bands, 3 runs: 1 to 2 s each on 4 vCPUs (AMD EPYC), summing to 5 s.", "HSE06+SOC single point with band energies, 2 runs (8 atoms, 36 k-points, light settings): 5.9 min (bands at 12 k-points) and 9.6 min (bands at 18 k-points) on 16 vCPUs (AMD EPYC).", "BoltzTraP2, band interpolation and Boltzmann transport (8 atoms, 7 bands, 707 irreducible k-points): 22 s on 4 vCPUs (AMD EPYC).", "BoltzTraP2, band interpolation and search for valleys (8 atoms, 7 bands, 707 irreducible k-points): 19 s on 4 vCPUs (AMD EPYC).", "Together these used 5.8 vCPU-hours."]}}